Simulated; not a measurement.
{"fragment": "Ni(PF3)", "formula": "NiPF3", "face": "NiSi(010)", "about": "Part of a network of reactions for the thermal atomic layer deposition of NiSi on itself. The slab was cut from the crystal at rev-vdW-DF2's lattice (a = 5.156, b = 3.364, c = 5.600 Å), and is 6.7 Å thick, with its lowest 40% of atoms held and Ni and Si outermost. In rev-vdW-DF2 its surface energy is 16% above that of the lowest face that was tried, (111), at chemical potentials midway between those of the film's equilibria with its two neighbouring solids. In rev-vdW-DF2's tests of this slab with Cl, CO and an adatom, a finer k-mesh than the energies' moved an energy of adsorption by up to 0.01 eV (0.9%), a wider cell (where the site was the same) by 0.05 eV (3.9%), and more held layers by 0.03 eV (2.3%), where the percentages are of those energies' mean size. Large adsorbates in the wide cell also shift the top atoms sideways, by up to 0.5 Å, which those tests don't cover. ", "method": "Plane-wave PAW DFT. rev-vdW-DF2 made the structures and vibrations, from starts that learned potentials proposed, and r²SCAN+rVV10, optB88-vdW and RPBE are single points on those structures. optB88-vdW is close kin to rev-vdW-DF2, so their agreement shows little, and RPBE has no dispersion, so it binds large fragments too weakly. A star marks what is adsorbed. Each fragment is alone in its cell on a clean face, where a film that grows is crowded and rough. Energies are electronic, with no zero-point energy unless they say so. The slab is Ni40Si40, with its lowest 32 atoms held, in a cell of 1.16 nm² by 22.5 Å, with a dipole correction. Its k-mesh is 2×2 shifted for structures and 3×3 shifted for energies, which are extrapolated from a Gaussian smearing of 0.2 eV. Each energy had a search for lower electronic states. rev-vdW-DF2's also tested for a magnet, and the other methods have spin only where it found one. Free molecules and solids were relaxed in rev-vdW-DF2 too, in cells and meshes of their own, and each method has one cutoff for them and the slab. Atoms count as bonded within 1.22 times the sum of their covalent radii plus 0.1 Å, and hollows of different stacking aren't told apart. Wavenumbers are with the slab held still, so by the reduced mass the stretch of a bond to one of its atoms is too low, by up to about half where that atom is much the lighter.", "search": "The learned potential PET-MAD relaxed 112 starts, which were made by docking it at random sites. It then tried 96 changes to the lowest. Another learned potential relaxed 144 more starts. DFT relaxed 5 of the proposed structures.", "known_errors": ["Against 9 binding energies of H, O and small molecules on Ru, Rh and Ir, derived from measurements, the mean absolute error was 0.33 eV (29% of the mean size) in rev-vdW-DF2, 0.49 (43%) in r²SCAN+rVV10, 0.33 (29%) in optB88-vdW and 0.29 (25%) in RPBE. In rev-vdW-DF2, all of them were too strong. RPBE's error is mostly that of NH₃ and two alkanes, which it binds too weakly or not at all. In rev-vdW-DF2, 7 differences between them of over 0.2 eV (0.61 on average) were 25% off, and 100% had the right sign. So rev-vdW-DF2 missed our pass mark (0.2 eV and 25%, with differences under 50% off and 85% right in sign). Trends between faces are barely tested. No measured case had a halogen, a precursor or a large ligand, or was on Mo or a compound.", "In all 26 whole reactions that were checked against tabulated enthalpies (of metal halides, carbonyls and RuO₄), all four methods put the way from the gaseous precursor to the film too far uphill, by a mean 1.6 to 1.9 eV a molecule (47% to 57% of the mean size). Their spread doesn't show this error, and how it's shared among the steps is unknown.", "A random 75 early fragments were searched again, about three times as hard and from another seed. In rev-vdW-DF2 that found a state over 0.1 eV lower (3% of a mean formation energy) in 6 of them, by at most 0.8 eV. The larger ones among them had had about 50 to 65 starts on PET-MAD, where later ones have 112."], "first_starts_that_became_something_else_on_PET-MAD": {"Ni(PF2)* + F*": 29, "Ni(PF2)F*": 4, "Ni(PF)* + 2 F*": 4, "NiPF* + 2 F*": 1, "others": 1}, "formation_energy_eV": {"reaction": "Ni(solid) + 3 HF(g) + PH3(g) → Ni(PF3)* + 3 H2(g)", "rev-vdW-DF2": -3.32, "r²SCAN+rVV10": -3.7, "optB88-vdW": -3.41, "RPBE": -2.48, "range": "1.22 eV, 38% of their mean size (0.38 eV without RPBE)", "signs": "agree"}, "in_rev-vdW-DF2": {"bonded": "Ni to 4 Ni and 3 Si", "bonds_to_the_slab_Å": {"Ni1–Si(s)": [2.2, 2.21, 2.45], "Ni1–Ni(s)": [2.44, 2.57, 2.64, 2.73]}, "own_bonds_Å": {"Ni1–P3": 2.07, "F2–P3": 1.58, "P3–F4": 1.58, "P3–F5": 1.58}, "bader_charge_e": -0.32, "bader_charges_e": {"Ni1": -0.33, "F2": -0.79, "P3": 2.39, "F4": -0.8, "F5": -0.79}, "work_function_eV": {"clean": 5.01, "with_it": 5.12}, "d_band_centre_of_the_bonded_atoms_when_clean_eV": -2.02, "largest_move_of_a_slab_atom_Å": 0.27, "wavenumbers_cm-1": "24 30 36 105 160 167 222 249 312 342 349 494 823 829 833", "structure_Å": "Ni1 0.00 0.00 0.55; F2 -0.93 0.51 3.51; P3 0.07 -0.31 2.60; F4 -0.20 -1.74 3.21; F5 1.40 0.03 3.38; Si(s) 1.10 0.01 -1.63; Ni(s) -0.47 -1.65 -1.57; Ni(s) -1.10 0.94 -1.57; Si(s) 0.18 2.15 0.06; Si(s) -2.00 -0.70 0.00; Ni(s) 1.78 -1.57 -0.05; Ni(s) 2.34 1.03 -0.09"}, "run_times": ["a search for a fragment's poses with the learned potential PET-MAD (85 atoms): 1,055 s on 16 vCPUs (Intel Xeon).", "relaxations with a learned potential, and not DFT (85 atoms): 15 s on one shared H100.", "rev-vdW-DF2 relaxation of a slab, 6 runs (80 to 85 atoms): 40 to 651 s each on 16 vCPUs (AMD EPYC, Intel Xeon).", "rev-vdW-DF2 single point on a slab, with a search for lower electronic states, 3 runs (80 to 85 atoms): 25 to 429 s each on 16 vCPUs (AMD EPYC, Intel Xeon).", "r²SCAN+rVV10 single point on a slab, with a search for lower electronic states, 2 runs (80 to 85 atoms): 130 to 243 s each on 16 vCPUs (AMD EPYC, Intel Xeon).", "optB88-vdW single point on a slab, with a search for lower electronic states, 2 runs (80 to 85 atoms): 35 to 48 s each on 16 vCPUs (AMD EPYC, Intel Xeon).", "RPBE single point on a slab, with a search for lower electronic states, 2 runs (80 to 85 atoms): 28 to 38 s each on 16 vCPUs (AMD EPYC).", "rev-vdW-DF2 force constants of an adsorbate by finite differences in the DFT code (85 atoms): 432 s on 16 vCPUs (AMD EPYC)."]}